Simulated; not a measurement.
{"formula": "CuHf4N3", "space_group": "R-3m", "property": "Bader charges", "method": {"name": "r²SCAN, with Bader's analysis of the density", "program": "our DFT code", "known_error": "In our tests on over 100 crystals, our DFT code's and VASP's mean charges of an element differed by 0.01 e in the median, and by about 0.3 e at most, in perchlorates, where our DFT code's match a calculation with all the electrons."}, "notes": ["Sites are numbered by element in the order of the structure's list, and are given only where an element's atoms differ by 0.05 e or more.", "A Bader charge is not an oxidation state: in a salt it's usually smaller, and in an alloy it also counts how the atoms share the space.", "Our own script averages the atoms' charges, and gives any maximum of the density on a bond between two like atoms of a non-metal or metalloid to those atoms.", "Electrons between the atoms, as in an electride, count as an atom's unless the density has a maximum there.", "The values leave out spin–orbit coupling."], "structure": {"cell": {"a": 3.202, "c": 35.605}, "sites": [["Cu", "3a", 0, 0, 0], ["Hf", "6c", 0, 0, 0.1288], ["Hf", "6c", 0, 0, 0.3905], ["N", "3b", 0, 0, 0.5], ["N", "6c", 0, 0, 0.2394]], "relaxed_in": "r²SCAN", "starting_structure": "a calculated one, made by putting other elements into a structure from the Materials Project or the Crystallography Open Database and relaxing it with the learned potential PET-OMat"}, "values": {"mean_charges_e": {"Cu": -1.27, "Hf": 1.82, "N": -2.0}, "charges_of_unlike_sites_e": {"Hf1": 2.05, "Hf2": 1.58}, "mean_basin_volumes_Å3": {"Cu": 19.9, "Hf": 12.4, "N": 12.0}}, "ground_state": {"method": "r²SCAN", "program": "our DFT code", "energy_above_hull_meV_per_atom": 85, "magnetic_order": "none"}, "run_times": {"this_property": ["Our DFT code, r²SCAN single point with Bader charges (8 atoms, 1,024 k-points): 22 s on 4 vCPUs (AMD EPYC)."]}}